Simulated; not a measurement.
{"formula": "Co2AgZn3", "space_group": "Cmmm", "property": "orbital make-up of the electronic states", "method": {"name": "r²SCAN, with Löwdin's projections of the states", "program": "our DFT code", "known_error": "In our tests on 61 crystals, our DFT code and VASP agreed within 0.05 eV on a centre and 1 point on a share nine times in ten, but another choice of orbitals often changes a share by 10 to 60% of itself, and typically moves a centre by 0.1 eV, or by 0.3 for an early metal's d and 0.7 for a metal's p."}, "notes": ["Our DFT code projects the states on free atoms' orbitals, made orthogonal by Löwdin's method, and our own script averages over energy, so counts and shares are approximate.", "A shell's centre is the mean energy of the middle 80% of its filled states, over all its element's atoms, and its marks are the means around their 10% and 90% points. Its count includes its share of the bonds, so a formally empty shell has one too.", "In our tests against measurement (in arXiv:1505.05245 and arXiv:2007.11150), r²SCAN put the d states of Zn and Cd 1.6 to 3.2 eV too high.", "Energies are from the Fermi level, and states are counted down to −12 eV, or −17 for Zn 3d. A shell may have gaps between its marks, so its centre is a mean and needn't be a level. Weight in a distant band can pull a mark far out, and the centre too.", "Densities of states are of both spins, and are converged to about 5%, except beside narrow peaks and in dips. Those at the Fermi level are averaged over about 0.1 eV, so beside a steep edge they take in its tail.", "The remaining notes are on the crystal's structure and ground state.", "r²SCAN puts the magnetic metals Cr, Fe and Co too low in energy beside many of their compounds, so one that has been made can seem unstable, most of all where that element is among its competing phases.", "r²SCAN can give a metal moments that are too large, or that the real one lacks, and can choose the wrong order."], "caution": "Some of these results are doubtful; see the notes after them.", "values": {"filled_shells": {"Co 3d": {"electrons_per_atom": 7.9, "centre_eV": -2.25, "lower_mark_eV": -4.0, "upper_mark_eV": -0.8}, "Ag 4d": {"electrons_per_atom": 9.8, "centre_eV": -5.67, "lower_mark_eV": -7.4, "upper_mark_eV": -4.2}, "Zn 3d": {"electrons_per_atom": 10.0, "centre_eV": -7.63, "lower_mark_eV": -8.1, "upper_mark_eV": -6.8}}, "states_at_the_fermi_level_per_eV_per_atom": 0.24, "mean_states_per_eV_per_atom_in_ranges_from_the_fermi_level": {"−1.5 to 0 eV": 0.63, "−0.3 to 0 eV": 0.3, "0 to 0.3 eV": 0.21, "0 to 1.5 eV": 0.49}, "shares_at_the_fermi_level_percent": {"Co 3d": 39, "Ag 4d": 2, "Zn 3d": 1, "the rest": 57}, "states_at_the_fermi_level_per_eV_per_atom_of_its_element": {"Co 3d": 0.28, "Ag 4d": 0.034, "Zn 3d": 0.006}}, "structure": {"cell": {"a": 3.848, "b": 11.674, "c": 3.552}, "sites": [["Co", "4i", 0, 0.3311, 0], ["Ag", "2a", 0, 0, 0], ["Zn", "2c", 0.5, 0, 0.5], ["Zn", "4j", 0, 0.1753, 0.5]], "relaxed_in": "r²SCAN", "starting_structure": "a guess, made by putting other elements into a known structure and scaling its cell"}, "ground_state": {"method": "r²SCAN", "program": "our DFT code", "energy_above_hull_meV_per_atom": 100, "magnetic_order": "ferromagnetic", "kind_of_order_is_decided_in_this_method": false}, "notes_on_the_results": {"notes": ["Within 1.5 eV of the Fermi level the density of states, per eV and atom and averaged over about 0.1 eV, is highest (1.03) at −0.75 eV. Within 1.5 eV of the Fermi level it is lowest (0.20) at +0.20 eV.", "The rest of the states lies in shells that aren't named, such as most elements' outer s, or in no orbital, as between the atoms. At the Fermi level it is so large that the named shells are a poor description. Most metals' empty p shells aren't projected on, so their neighbours' counts and shares take in part of that weight.", "The remaining notes are on the crystal's structure and ground state.", "The crystal's relaxation moved far from the starting structure."]}, "run_times": {"this_property": ["Our DFT code, r²SCAN single point with density of states (12 atoms, 294 k-points, 1,859-point k-mesh for the density of states, spin-polarised): 1.9 min on 16 vCPUs (AMD EPYC)."]}}